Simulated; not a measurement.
{"formula": "LiPbAuSe2", "space_group": "P2/c", "property": "band gap", "method": {"name": "HSE06, without phonons or spin–orbit coupling, but for the values that name the coupling", "program": "dft", "known_error": "In our tests on 56 compounds of Tl, Pb or Bi, HSE06 without spin–orbit coupling missed the measured gap by 0.5 eV on average, and was usually too wide."}, "notes": ["The change that spin–orbit coupling makes to the gap is from HSE06 made self-consistent with it.", "In our tests on 16 gaps under 4 eV, HSE06 with the coupling was 0.2 eV narrower than measured on average, and it can be 1 eV narrower in an ionic crystal.", "Coordinates of k are in the reciprocal axes of the conventional cell."], "structure": {"cell": {"a": 7.103, "b": 4.722, "c": 7.427, "beta": 101.63}, "sites": [["Li", "2e", 0, 0.4854, 0.25], ["Pb", "2f", 0.5, 0.8655, 0.25], ["Au", "2a", 0, 0, 0], ["Se", "4g", 0.2688, 0.3233, 0.0385]], "relaxed_in": "r²SCAN+rVV10", "starting_structure": "a calculated one from the Alexandria database"}, "values": {"band_gap_eV": 0.93, "gap_type": "indirect", "valence_top_at": "zone-boundary point k = (0, 0.5, 0)", "conduction_bottom_at": "Γ", "least_direct_gap_eV": 1.85, "least_direct_gap_at": "Γ", "band_gap_with_spin_orbit_eV": 0.72, "least_direct_gap_with_spin_orbit_eV": 1.61}, "ground_state": {"method": "r²SCAN+rVV10", "program": "dft", "energy_above_hull_meV_per_atom": 67, "band_gap_eV": 0.69, "band_gap_with_spin_orbit_eV": 0.48, "magnetic_order": "none"}, "run_times": {"this_property": ["HSE06 single point (10 atoms, 64 k-points): 14 s on 16 vCPUs (AMD EPYC).", "HSE06 single point with band energies (10 atoms, 18 k-points, bands at 1 k-point): 6 s on 16 vCPUs (AMD EPYC).", "HSE06+SOC single point with band energies (10 atoms, 18 k-points, bands at 1 k-point): 44 s on 16 vCPUs (AMD EPYC).", "Together these used 17 vCPU-minutes."]}}